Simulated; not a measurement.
{"formula": "BaSrSn", "space_group": "Pnma", "property": "electric field gradients and quadrupole couplings", "method": {"name": "r²SCAN", "program": "dft", "known_error": "In our tests on 74 crystals, 83 quadrupole couplings of various elements lay typically 10% from the measured ones, and within 25% four times in five, though small ones can be far off."}, "notes": ["The gradients are for atoms at rest. Vzz is the tensor's principal value of largest size. A coupling is the size of eQVzz/h, for the isotope's tabulated quadrupole moment Q (Stone, IAEA, INDC(NDS)-0833, 2021).", "Spin–orbit coupling is left out, which can move the gradients at and beside Sn. In our tests it moved some heavy elements' by next to nothing, and Bi's in Bi₂Se₃ by over half."], "caution": "The crystal's structure or ground state is in some doubt; see the notes after the results.", "structure": {"cell": {"a": 8.239, "b": 5.645, "c": 10.618}, "sites": [["Ba", "4c", 0.1676, 0.25, 0.0782], ["Sr", "4c", 0.0168, 0.25, 0.6801], ["Sn", "4c", 0.2336, 0.25, 0.3985]], "relaxed_in": "r²SCAN", "starting_structure": "a calculated one from the Open Quantum Materials Database"}, "values": {"sites": {"Ba": {"Vzz_1e21_V_per_m2": 4.52, "asymmetry": 0.6, "Vzz_axis": "towards a neighbouring Sn", "isotope": "137Ba", "quadrupole_coupling_size_MHz": 25.8, "highest_NQR_line_MHz": 13.6}, "Sr": {"Vzz_1e21_V_per_m2": 2.1, "asymmetry": 0.25, "isotope": "87Sr", "quadrupole_coupling_size_MHz": 15.5, "highest_NQR_line_MHz": 2.57}, "Sn": {"Vzz_1e21_V_per_m2": 1.89, "asymmetry": 0.77}}}, "ground_state": {"method": "r²SCAN", "program": "dft", "energy_above_hull_meV_per_atom": 73, "magnetic_order": "none"}, "notes_on_the_results": {"notes": ["The remaining notes are on the crystal's structure and ground state.", "The crystal lies 73 meV per atom above another structure of this formula, one built by analogy with a form of BaCaSn, in space group Pnma too but with its atoms arranged differently.", "In r²SCAN, a gap as narrow as this crystal's is often half the real one, or less."]}, "run_times": {"this_property": ["r²SCAN single point with electric field gradients (12 atoms, 90 k-points): 23 s on 4 vCPUs (AMD EPYC)."]}}